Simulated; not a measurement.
{"material": "amorphous Al₅₀B₄₅Zr₅ oxide", "nominal_atomic_percent": {"Al": 19.8, "B": 17.82, "O": 60.4, "Zr": 1.98}, "how_its_cells_were_made": "The learned potential PET-MAD-S 1.6 cooled 6 melts of about 101 atoms (starting temperature 3100 to 3600 K) at 85 to 100 K/ps, with its pressure corrected to DFT's, to 45% of their starting temperature, and then to 300 K in a few ps. VASP, in r²SCAN+rVV10 without spin, then relaxed each glass's atoms and volume at 0 K. Springs kept the hot anions from pairing. So fast a quench leaves more disorder than a real glass has, and the composition may really crystallise or unmix.", "cell": "Number 2 of 6. One cell's values scatter about the glass's.", "atoms_in_the_cell": {"Al": 20, "B": 18, "O": 61, "Zr": 2}, "structure": {"method": "A learned potential's quench, last relaxed in r²SCAN+rVV10 by our DFT code.", "cubic_cell_side_angstrom": 10.349, "positions_angstrom": {"Al": [[0.72, 9.29, 0.53], [6.21, 8.64, 10.11], [0.41, 2.22, 4.45], [3.48, 8.36, 9.59], [8.81, 4.39, 9.97], [5.66, 5.96, 8.91], [5.18, 7.35, 2.22], [7.25, 2.09, 3.44], [5.65, 4.82, 5.89], [8.61, 7.56, 9.05], [4.46, 10.24, 7.65], [0.4, 1.86, 10.24], [10.06, 4.75, 6.03], [0.39, 6.76, 0.36], [7.6, 10.34, 6.19], [1.95, 8.64, 6.47], [9.36, 0.48, 2.47], [5.51, 1.53, 5.46], [3.41, 0.76, 0.1], [6.74, 7.72, 5.03]], "B": [[9.92, 1.37, 7.38], [0.98, 9.89, 4.49], [7.45, 8.83, 2.46], [2.63, 1.1, 5.52], [8.11, 0.16, 8.84], [9.83, 7.3, 6.69], [7.23, 1.57, 0.49], [6.57, 5.1, 1.09], [4.23, 7.03, 5.91], [4.43, 1.73, 2.46], [3.94, 2.63, 8.35], [2.87, 6.95, 4.12], [7.53, 5.22, 3.85], [6.05, 3.44, 9.62], [2.79, 6.04, 9.24], [7.55, 4.4, 7.63], [2.08, 4.13, 7.81], [2.19, 2.57, 1.87]], "O": [[9.14, 2.03, 3.33], [8.66, 9.26, 2.92], [4.42, 0.75, 1.51], [10.28, 0.47, 0.93], [5.38, 1.79, 3.47], [6.46, 5.27, 7.45], [0.47, 8.12, 7.12], [4.19, 5.7, 6.02], [7.58, 1.28, 1.77], [10.0, 6.47, 5.56], [10.24, 3.98, 4.48], [8.58, 4.25, 6.84], [7.46, 3.89, 3.55], [9.47, 5.95, 9.66], [7.66, 9.25, 8.97], [8.72, 0.51, 7.59], [8.61, 5.89, 3.34], [6.86, 7.06, 9.5], [4.69, 7.88, 0.64], [7.92, 8.8, 5.58], [6.48, 8.18, 3.28], [3.41, 2.67, 2.47], [5.78, 4.77, 10.29], [7.22, 1.12, 4.91], [4.94, 9.49, 9.23], [0.74, 8.04, 1.75], [0.2, 5.6, 1.72], [6.21, 2.44, 0.22], [1.82, 6.2, 3.82], [3.89, 0.86, 6.01], [2.98, 7.57, 5.46], [6.02, 0.37, 6.92], [2.14, 2.16, 4.95], [7.97, 1.12, 9.77], [2.91, 3.07, 7.58], [10.09, 1.7, 6.11], [5.66, 3.17, 5.87], [4.01, 6.56, 8.79], [2.09, 6.98, 9.94], [5.02, 3.4, 8.66], [6.05, 5.83, 2.06], [0.27, 1.61, 8.52], [3.93, 7.2, 3.37], [2.34, 4.8, 9.03], [1.05, 2.88, 2.5], [8.72, 7.08, 7.4], [10.02, 8.29, 9.9], [7.83, 4.58, 1.08], [7.49, 3.74, 8.89], [7.12, 8.95, 1.18], [6.72, 5.85, 4.8], [9.82, 3.23, 0.38], [0.51, 0.46, 3.64], [0.76, 8.59, 4.5], [3.1, 9.01, 7.75], [2.38, 9.66, 10.33], [2.12, 2.04, 0.53], [3.87, 1.32, 8.79], [5.3, 7.83, 6.03], [1.05, 4.49, 7.08], [1.84, 10.24, 5.57]], "Zr": [[0.08, 7.01, 3.42], [9.55, 4.02, 2.49]]}}, "density": {"method": "The volume that VASP's r²SCAN+rVV10 gave after the learned potential's quench.", "known_error": "It was 4% from the measured density (root mean square) in 45 oxide glasses and dense films.", "g_per_cm3": 2.84}, "thermal_conductivity": {"method": "Calculated by the harmonic theory of Allen and Feldman, in r²SCAN+rVV10 without spin, by our plane-wave PAW DFT code. That relaxed the cell's atoms again at its volume, to 0.003 eV/Å, and found its force constants by perturbation theory, at 500 eV and Γ. They were interpolated to 4×4×4 wavevectors, with the long-ranged forces of the Born charges. A mode's diffusivity sums its couplings to the others by the heat flux, and we gave that sum's delta function a Gaussian's standard deviation of 1.6 meV, which is four spacings of the lower half of the modes. The modes have Bose–Einstein statistics, and the structure is frozen at every temperature. Anharmonicity, the long free paths of sound waves, any electrons' heat and a film's interfaces are left out.", "known_error": "It usually reads low, and it failed its check on films. For about 55 bulk oxide glasses at room temperature, it gave a median 0.8 of the measured value, and 0.65 to 1.1 for eight in ten. About a quarter of those were measured as diffusivities, which we multiplied by our own heat capacities. For 19 oxide and nitride films the median was 0.8 too, but that range was 0.5 to 1.6, and it predicted the changes between one laboratory's films no better than assuming none. In–Zn and In–Ga–Zn oxides read 0.45 to 0.75, and no oxide of Hf or Zr could be checked. Other temperatures are nearly unchecked, and the cold values can be much lower still, as Si₃N₄'s was at 100 K.", "at_300_k_w_per_m_k": 1.02, "along_x_y_and_z_at_300_k_w_per_m_k": [1.06, 0.932, 1.05], "by_temperature_w_per_m_k": {"100 K": 0.447, "150 K": 0.664, "200 K": 0.82, "250 K": 0.932, "300 K": 1.02, "400 K": 1.12, "500 K": 1.19, "600 K": 1.24}}, "dielectric_response": {"method": "Perturbation theory in r²SCAN+rVV10 by our DFT code, on a shifted 2×2×2 mesh, with the ions' part from the harmonic modes at Γ. One soft mode can dominate that part in a cell.", "known_error": "These weren't themselves checked against measurements. In 356 oxide cells both constants were a median 2% above those of a method in VASP, whose static constant erred by about 25% against measured oxides. That one was 1.6 to 1.8 times too high for five of nine films with much La or Zr, and only 0.4 to 0.6 of the four highest measured constants, those of Nb₂O₅, SrTa₂O₆, LaLuO₃ and a bismuth borate.", "electronic_dielectric_constant": 2.69, "static_dielectric_constant": 6.98, "mean_born_charges_e": {"Al": 2.84, "B": 2.28, "O": -1.76, "Zr": 4.63}}, "run_times": ["r²SCAN+rVV10 relaxation, perturbation theory with a field and Allen–Feldman sums in our DFT code (101 atoms): 370 s on 16 vCPUs (AMD EPYC)."]}